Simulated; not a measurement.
{"material": "amorphous Si₀.₇Ge₀.₃O₂ on GaN", "family": "amorphous insulators on GaN and silicon carbide", "design": {"channel": "GaN", "host": "Si", "guest": "Ge", "share": 0.3, "nitrogen": 0}, "what": "one cell of amorphous Si₀.₇Ge₀.₃O₂", "formula": "Ge12O80Si28", "method": "Quenched from the melt with the learned potential PET-MAD, which also gave the vibrations, and relaxed with its cell in r²SCAN (our DFT code). The gap with vibrations is from one snapshot, so its difference from the gap at rest is noisy. A gap is at Γ. It passes over one filled level for every 20 anions, and up to as many empty ones that are spread over fewer than ten atoms. The optical permittivity is from r²SCAN in VASP.", "check_against_measurements": {"summary": "Barriers for holes were compared with 18 photoemission values from three groups, mostly of simple oxides on GaN. A change of insulator within one group's values was 0.63 eV off, against 1.03 eV for predicting no change, but among the metal oxides alone it was hardly better than predicting no change. Barriers for electrons failed the same check (1.6 eV off, no better than no change), and oxynitrides, the interface's own dipole and the other properties are unchecked.", "properties": {"barrier for holes": {"bar": "missed, with an error in a change of 0.63 eV, where 0.5 was allowed and predicting no change gives 1.03", "least_change_taken_as_resolved": "0.65 eV"}}, "failed": {"barrier for electrons": "an error in a change of 1.63 eV, against a bar of 0.50 and 1.60 for predicting no change"}}, "known_limit": "Against 12 measured cases on GaN and SiC, ten of this method's conduction edges were within about 0.8 eV, as often high as low. MgO's was about 3 eV too low, and that of an oxide of Al and Ti 1.5 eV too high. So a change in the barrier for electrons between insulators was no better than predicting none.", "caveats": ["By our own rule, a cell is partly crystallised if its cations' strongest Bragg peak is over half a perfect crystal's. Glassy ones have 0.15 to 0.4 of it, and some lie between.", "The hybrid's gaps of these glasses can miss those of real films by about 2 eV either way. Silica's is 9.9 eV against a measured 8.9 (Afanas'ev and Stesmans, 2000), and MgO's barriers on GaN are 2.3 eV for holes and 0.1 for electrons, against a measured 1.2 and 2.8 (Supardan and colleagues, 2019)."], "quench_ps": 13.8, "partly_crystallised": false, "density_g_cm3": 2.494, "optical_permittivity_zz": 2.181, "gap_ev": {"r2scan": 4.287, "hse06": 4.176, "dielectric_dependent_pbe0": 7.03, "dielectric_dependent_pbe0_with_vibrations": 7.238}, "cations": {"Ge": {"anions_around": 4.0, "median_bond_angstrom": 1.747}, "Si": {"anions_around": 4.036, "median_bond_angstrom": 1.623}}, "largest_force_left_ev_angstrom": 0.047, "structure_from_learned_potential": {"lattice_angstrom": [[12.507, 0.0, 0.0], [0.0, 12.507, 0.0], [0.0, 0.0, 12.507]], "sites_fractional": [["O", 0.6785, 0.2252, 0.7484], ["Ge", 0.3208, 0.9929, 0.5169], ["O", 0.379, 0.5901, 0.1112], ["O", 0.7883, 0.4278, 0.9704], ["Si", 0.5868, 0.1128, 0.146], ["O", 0.9602, 0.7252, 0.2189], ["Ge", 0.0292, 0.2318, 0.818], ["O", 0.9536, 0.058, 0.2077], ["O", 0.337, 0.2434, 0.5439], ["Ge", 0.0185, 0.5984, 0.7908], ["O", 0.2183, 0.097, 0.8403], ["O", 0.9459, 0.7147, 0.8152], ["O", 0.8028, 0.2793, 0.3443], ["O", 0.0367, 0.5635, 0.65], ["O", 0.5211, 0.4515, 0.1872], ["O", 0.9569, 0.313, 0.5071], ["O", 0.4123, 0.4087, 0.009], ["O", 0.1426, 0.2851, 0.8785], ["Si", 0.907, 0.9808, 0.5085], ["Si", 0.0178, 0.2088, 0.5545], ["O", 0.1371, 0.9589, 0.6948], ["O", 0.8441, 0.9653, 0.3966], ["O", 0.9141, 0.2965, 0.8608], ["O", 0.9465, 0.4944, 0.8408], ["O", 0.267, 0.2752, 0.3486], ["Si", 0.7092, 0.9203, 0.6455], ["Si", 0.6785, 0.6732, 0.0468], ["O", 0.3207, 0.4036, 0.1958], ["Ge", 0.2472, 0.6254, 0.1223], ["Ge", 0.0973, 0.6471, 0.5583], ["O", 0.6746, 0.6463, 0.4755], ["Si", 0.3972, 0.8189, 0.7908], ["O", 0.428, 0.4181, 0.3771], ["Ge", 0.5683, 0.6936, 0.3923], ["Si", 0.922, 0.7198, 0.0905], ["O", 0.6603, 0.9115, 0.9625], ["O", 0.9329, 0.9193, 0.8191], ["Si", 0.5443, 0.4643, 0.316], ["O", 0.8574, 0.1068, 0.7199], ["Si", 0.7457, 0.5543, 0.4157], ["O", 0.047, 0.2272, 0.6791], ["O", 0.0066, 0.1026, 0.8642], ["O", 0.4707, 0.7453, 0.4783], ["Si", 0.9058, 0.4065, 0.9281], ["O", 0.7013, 0.8637, 0.7636], ["Si", 0.411, 0.4633, 0.1233], ["O", 0.6525, 0.5479, 0.0581], ["Si", 0.2411, 0.0085, 0.7543], ["O", 0.495, 0.5919, 0.3364], ["Si", 0.5636, 0.1818, 0.7887], ["Si", 0.8985, 0.0445, 0.8275], ["O", 0.674, 0.5209, 0.3159], ["O", 0.4266, 0.8023, 0.6668], ["O", 0.0218, 0.9193, 0.51], ["O", 0.2895, 0.0821, 0.4189], ["Si", 0.2528, 0.2038, 0.4518], ["Si", 0.3166, 0.3917, 0.3228], ["O", 0.4852, 0.1796, 0.1016], ["O", 0.4865, 0.1634, 0.6822], ["O", 0.6047, 0.3352, 0.0114], ["O", 0.1321, 0.1964, 0.4945], ["O", 0.8303, 0.9189, 0.5953], ["Si", 0.6366, 0.8237, 0.871], ["O", 0.8548, 0.6153, 0.3746], ["O", 0.5588, 0.9883, 0.1854], ["O", 0.3132, 0.7323, 0.8372], ["O", 0.782, 0.4554, 0.4935], ["O", 0.3307, 0.93, 0.7983], ["O", 0.6081, 0.8115, 0.326], ["O", 0.3061, 0.2579, 0.7526], ["Si", 0.365, 0.1956, 0.6592], ["Si", 0.1992, 0.7214, 0.8981], ["Si", 0.6795, 0.0375, 0.9417], ["O", 0.3019, 0.07, 0.6464], ["O", 0.3312, 0.2235, 0.9694], ["O", 0.0909, 0.7669, 0.6261], ["O", 0.2171, 0.7211, 0.0269], ["O", 0.1693, 0.5122, 0.1005], ["O", 0.498, 0.2626, 0.8586], ["O", 0.2301, 0.889, 0.5228], ["Ge", 0.2019, 0.6041, 0.3695], ["Si", 0.748, 0.1547, 0.6659], ["O", 0.1167, 0.8206, 0.877], ["Si", 0.4946, 0.8372, 0.5625], ["Si", 0.9597, 0.626, 0.3049], ["O", 0.6738, 0.7098, 0.9201], ["O", 0.9446, 0.1033, 0.5288], ["O", 0.2267, 0.6375, 0.505], ["O", 0.9486, 0.8174, 0.0085], ["O", 0.6556, 0.174, 0.2379], ["O", 0.7338, 0.3686, 0.1676], ["O", 0.7626, 0.2287, 0.5622], ["O", 0.9857, 0.3986, 0.0328], ["O", 0.8013, 0.0547, 0.9079], ["O", 0.6037, 0.7574, 0.1148], ["O", 0.9874, 0.6204, 0.0387], ["O", 0.9937, 0.5185, 0.2408], ["Si", 0.9854, 0.8202, 0.882], ["Ge", 0.0316, 0.5055, 0.1049], ["Ge", 0.4694, 0.2789, 0.996], ["Si", 0.1175, 0.8875, 0.588], ["O", 0.7982, 0.6924, 0.0931], ["O", 0.2222, 0.678, 0.2542], ["O", 0.0569, 0.6382, 0.4039], ["O", 0.6717, 0.1022, 0.0498], ["O", 0.6784, 0.0464, 0.6409], ["O", 0.1453, 0.6128, 0.8487], ["O", 0.2176, 0.4695, 0.3648], ["Ge", 0.8206, 0.3214, 0.4748], ["Ge", 0.6305, 0.8671, 0.2], ["O", 0.6211, 0.8556, 0.5771], ["O", 0.6029, 0.3453, 0.3422], ["Ge", 0.857, 0.988, 0.259], ["Si", 0.6961, 0.2949, 0.2689], ["Si", 0.2561, 0.2211, 0.8692], ["Si", 0.6879, 0.4194, 0.0555], ["O", 0.508, 0.8199, 0.8538], ["O", 0.4503, 0.9532, 0.5193], ["O", 0.5896, 0.0716, 0.8537], ["O", 0.7679, 0.9045, 0.1942]]}, "structure_after_r2scan": {"lattice_angstrom": [[12.649, -0.226, -0.276], [-0.226, 12.6, 0.322], [-0.276, 0.322, 12.29]], "sites_fractional": [["O", 0.6795, 0.2296, 0.7513], ["Ge", 0.3131, 0.9923, 0.5059], ["O", 0.3721, 0.5864, 0.0896], ["O", 0.788, 0.4152, 0.9641], ["Si", 0.5945, 0.1072, 0.1478], ["O", 0.9776, 0.7222, 0.2143], ["Ge", 0.0321, 0.232, 0.8248], ["O", 0.9468, 0.0628, 0.1993], ["O", 0.3352, 0.2447, 0.5375], ["Ge", 0.0103, 0.606, 0.7858], ["O", 0.2154, 0.0885, 0.8344], ["O", 0.9457, 0.7242, 0.8017], ["O", 0.8067, 0.2789, 0.3502], ["O", 0.0333, 0.5653, 0.6491], ["O", 0.5188, 0.4618, 0.1831], ["O", 0.9663, 0.3145, 0.5086], ["O", 0.4077, 0.3991, 0.0067], ["O", 0.1533, 0.2772, 0.8792], ["Si", 0.896, 0.9866, 0.5121], ["Si", 0.0203, 0.207, 0.559], ["O", 0.1379, 0.9551, 0.6863], ["O", 0.8314, 0.9814, 0.3964], ["O", 0.9245, 0.3056, 0.8532], ["O", 0.9293, 0.5068, 0.8369], ["O", 0.2507, 0.2831, 0.3436], ["Si", 0.7003, 0.9307, 0.6491], ["Si", 0.6856, 0.6725, 0.0525], ["O", 0.3178, 0.4102, 0.1925], ["Ge", 0.2503, 0.6261, 0.1258], ["Ge", 0.1007, 0.6454, 0.5549], ["O", 0.6863, 0.6422, 0.4779], ["Si", 0.3905, 0.8186, 0.7887], ["O", 0.4358, 0.4013, 0.3727], ["Ge", 0.5708, 0.6855, 0.4027], ["Si", 0.9284, 0.7205, 0.0866], ["O", 0.6476, 0.9095, 0.9726], ["O", 0.9383, 0.9287, 0.8138], ["Si", 0.5486, 0.4593, 0.3147], ["O", 0.8548, 0.1155, 0.731], ["Si", 0.7531, 0.5571, 0.4146], ["O", 0.0516, 0.2197, 0.6861], ["O", 0.0013, 0.1082, 0.8862], ["O", 0.4779, 0.7309, 0.4903], ["Si", 0.9049, 0.4078, 0.9231], ["O", 0.6953, 0.8747, 0.7718], ["Si", 0.4082, 0.4627, 0.115], ["O", 0.6702, 0.5455, 0.0567], ["Si", 0.2413, 0.004, 0.7503], ["O", 0.4998, 0.5804, 0.3488], ["Si", 0.5655, 0.1846, 0.7904], ["Si", 0.8981, 0.0458, 0.8381], ["O", 0.6762, 0.5207, 0.3164], ["O", 0.4107, 0.8107, 0.661], ["O", 0.0037, 0.9199, 0.5115], ["O", 0.282, 0.0901, 0.4108], ["Si", 0.2447, 0.2052, 0.4477], ["Si", 0.3186, 0.3928, 0.3221], ["O", 0.4939, 0.1724, 0.101], ["O", 0.4867, 0.1652, 0.6814], ["O", 0.6005, 0.3408, 0.016], ["O", 0.1303, 0.19, 0.4996], ["O", 0.8174, 0.9267, 0.5994], ["Si", 0.6299, 0.8269, 0.8762], ["O", 0.8595, 0.623, 0.371], ["O", 0.5658, 0.9808, 0.1852], ["O", 0.306, 0.7309, 0.8356], ["O", 0.7972, 0.4583, 0.4931], ["O", 0.3308, 0.9288, 0.8021], ["O", 0.6011, 0.8066, 0.3309], ["O", 0.3076, 0.2486, 0.7464], ["Si", 0.3659, 0.1922, 0.6549], ["Si", 0.195, 0.7233, 0.8972], ["Si", 0.6803, 0.0335, 0.9483], ["O", 0.3059, 0.0644, 0.6405], ["O", 0.3396, 0.2089, 0.9651], ["O", 0.091, 0.7641, 0.6163], ["O", 0.2134, 0.7236, 0.0286], ["O", 0.1591, 0.5199, 0.126], ["O", 0.504, 0.2627, 0.8578], ["O", 0.2126, 0.8962, 0.5063], ["Ge", 0.2155, 0.6058, 0.3757], ["Si", 0.7472, 0.1624, 0.6722], ["O", 0.1186, 0.8237, 0.869], ["Si", 0.4853, 0.8356, 0.5579], ["Si", 0.9633, 0.6224, 0.3034], ["O", 0.6724, 0.7144, 0.9243], ["O", 0.9402, 0.1055, 0.5365], ["O", 0.2315, 0.6393, 0.5134], ["O", 0.9566, 0.8175, 0.0005], ["O", 0.6627, 0.1689, 0.2424], ["O", 0.7408, 0.3671, 0.1687], ["O", 0.7671, 0.2405, 0.5689], ["O", 0.9876, 0.4022, 0.0305], ["O", 0.8015, 0.0372, 0.9165], ["O", 0.6106, 0.7448, 0.1236], ["O", 0.9783, 0.619, 0.0342], ["O", 0.977, 0.513, 0.2424], ["Si", 0.9891, 0.8245, 0.8726], ["Ge", 0.0238, 0.5071, 0.1091], ["Ge", 0.4708, 0.2757, 0.9951], ["Si", 0.1087, 0.888, 0.5796], ["O", 0.8046, 0.7013, 0.0983], ["O", 0.2463, 0.6802, 0.2586], ["O", 0.0659, 0.6293, 0.4006], ["O", 0.6795, 0.1009, 0.0537], ["O", 0.6758, 0.0563, 0.6422], ["O", 0.1345, 0.6159, 0.8538], ["O", 0.2366, 0.4744, 0.3742], ["Ge", 0.831, 0.3269, 0.4775], ["Ge", 0.6326, 0.859, 0.2021], ["O", 0.6077, 0.8679, 0.5821], ["O", 0.6078, 0.3406, 0.3358], ["Ge", 0.851, 0.995, 0.2566], ["Si", 0.7002, 0.2914, 0.2707], ["Si", 0.2589, 0.21, 0.8649], ["Si", 0.6943, 0.4178, 0.0524], ["O", 0.5036, 0.8149, 0.8509], ["O", 0.4344, 0.9415, 0.4938], ["O", 0.5916, 0.0725, 0.8564], ["O", 0.768, 0.899, 0.1985]]}, "run_times": ["r²SCAN and HSE06 on the channel's crystal in our DFT code (4 atoms): 11 s on 16 vCPUs (Intel Xeon).", "melt, quench and vibrations of the glass with PET-MAD, 6 runs (120 atoms): 1,180 to 2,224 s each on 4 vCPUs (AMD EPYC, Intel Xeon).", "r²SCAN relaxation of the glass in our DFT code, 6 runs (120 atoms): 95 to 246 s each on 16 vCPUs (AMD EPYC, Intel Xeon).", "levels of the glass in our DFT code, once with HSE06 and twice with dielectric-dependent PBE0, 6 runs (120 atoms): 286 to 622 s each on 16 vCPUs (AMD EPYC).", "melt and quench of the insulator on the channel with PET-MAD, 10 runs (297 atoms): 707 to 2,420 s each on 16 vCPUs (AMD EPYC, Intel Xeon).", "r²SCAN relaxation of the stack in our DFT code, 10 runs (387 atoms): 380 to 1,516 s each on 16 vCPUs (AMD EPYC, Intel Xeon)."]}